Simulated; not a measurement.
{"formula": "Sc13Mg2", "space_group": "P-1", "property": "magnetic ground state among collinear orders", "method": {"name": "r²SCAN", "program": "dft", "known_error": "On metals with no moment on V to Ni or in an f shell in our tests, it told rightly whether a magnet has a net moment or is an antiferromagnet in 4 of 7, gave moments to 7 of 18 that have no magnetic order, and made weak magnets' moments several times too large. Its competing phases and elements may have used any of our builds. Put on one zero, their energies agreed within 0.13 meV per atom in nine of ten, but about one magnetic run in fifty ended in another state."}, "notes": ["The moments are spins alone, and a site's is that within a sphere whose radius is about 0.4 of its atom's shortest bond.", "A label such as Sc1 counts that element's sites, in the structure's order."], "caution": "Some of these results are doubtful; see the notes after them.", "structure": {"cell": {"a": 6.281, "b": 7.958, "c": 8.272, "alpha": 65.74, "beta": 79.2, "gamma": 83.05}, "sites": [["Sc", "1a", 0, 0, 0], ["Sc", "2i", 0.1233, 0.4834, 0.7576], ["Sc", "2i", 0.197, 0.2209, 0.1554], ["Sc", "2i", 0.254, 0.9457, 0.5757], ["Sc", "2i", 0.3155, 0.6691, 0.9721], ["Sc", "2i", 0.3809, 0.4064, 0.3873], ["Sc", "2i", 0.4761, 0.14, 0.7968], ["Mg", "2i", 0.0645, 0.75, 0.3832]], "relaxed_in": "r²SCAN", "starting_structure": "a calculated one from the Alexandria database"}, "values": {"magnetic_order": "ferromagnetic", "kind_of_order_is_decided_in_this_method": false, "net_moment_μB_per_formula_unit": 6.92, "magnetisation_T": 0.22, "site_moments_μB": {"Sc1": 0.05, "Sc2": 0.25, "Sc3": 0.28, "Sc4": 0.31, "Sc5": 0.32, "Sc6": 0.42, "Sc7": 0.34}, "spin_polarisation_at_fermi_level_percent": -2, "list_of_orders": [{"order": "parallel spins", "energy_meV_per_magnetic_atom": 0}, {"order": "spins opposed in none of the Sc6–Sc6 pairs at 3.44 Å and all of the Sc2–Sc6 pairs at 3.48 Å (0.3 μB on only 46% of the Sc)", "energy_meV_per_magnetic_atom": 1.8}, {"order": "parallel spins (0.3 μB on only 62% of the Sc)", "energy_meV_per_magnetic_atom": 2.9}]}, "ground_state": {"method": "r²SCAN", "program": "dft", "energy_above_hull_meV_per_atom": 66}, "notes_on_the_results": {"notes": ["By their coarse meshes of k-points, the list's energies can be several meV off.", "The polarisation is averaged over about 0.1 eV, and is negative since it favours the minority spin.", "The magnetic order is undecided, since the lowest states are too close to rank with confidence. One of them has opposed spins and no net moment, and the values are for another. DFT often gives a metal weak moments that the real one lacks, so this one's may not be real.", "No state is clearly lower than this one, of those found from 46 collinear starts. The list's distances and energies, per magnetic atom, are from rougher runs with fewer k-points, on the structure relaxed from parallel spins. With the two compared states relaxed and with the full k-points, the best other state (spins opposed in all of the Sc3–Sc5 pairs at 3.15 Å, all of Sc7–Sc7 at 3.23 Å and none of Sc6–Sc6 at 3.44 Å) lies 0.2 meV per magnetic atom lower. That is so slight that parallel spins are shown by convention. The list leaves out further states, from +3.0 up. The atoms that count as magnetic here are 92% of the Sc."]}}